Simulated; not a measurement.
{"material": "I4/mcm Ni₂B(211) on P4/nmm ZrS(001)", "family": "joints between two conductors", "design": {"substrate": "ZrS", "film": "Ni2B", "fit": 1}, "method": "One abrupt interface between two stoichiometric slabs in vacuum, at 0 K, with the film strained to the substrate. Indices are on the axes of each space group's standard setting. Each crystal was relaxed beforehand in r²SCAN+rVV10 in VASP. The learned potential PET-MAD ranked its faces and endings, and with D3 chose the arrangement, and but for magnetic metals and some other magnets set the film's thinning and inner displacements and each slab's far face, which DFT holds as they are. r²SCAN+rVV10 in our DFT code (PAW, 480 eV, dipole correction) relaxed up to 6 Å on each side of the interface, and the same atoms of each slab alone, for up to three pairs of endings. The values are those of the pair with the highest work of separation less the cost of its two cuts, which is the potential's less what the bare slabs gain in DFT.", "check_against_measurements": {"summary": "The works were compared with published values for 30 pairs. The 6 pairs of solid elements, whose values rest on estimated surface energies, were 0.27 J/m² off (root mean square), but the 24 of a metal on a carbide, nitride or boride, mostly measured as liquid drops and then raised by 28% (the median by which the solid metals' calculated surface energies exceed their liquids' measured surface tensions), were 1.3 J/m² too high on average, and their differences hardly beat predicting none (1.15 against 1.26 J/m²). The work functions of 41 faces, nearly all of elements, were 0.31 eV off, and 0.11 eV too low on average. Works between other compounds, and the distance, are unchecked. About a fifth of the library was added after this comparison: most of its magnets, ordered alloys and semimetals, every crystal of over 24 atoms, and those with Pr, Nd or a noble gas.", "properties": {"work of separation": {"bar": "missed, with an error in a change of 1.18 J/m², against a bar of 0.45 and 1.44 for predicting no change", "least_change_taken_as_resolved": "1.45 J/m²"}, "contact potential": {"bar": "missed, with an error in a change of 0.41 eV, against a bar of 0.30 and 0.82 for predicting no change", "least_change_taken_as_resolved": "0.45 eV"}}}, "warnings": ["Nothing tests how far the two crystals would react in time, or whether this interface could be grown. Other faces, endings or oxygen contents can give very different values."], "substrate": {"formula": "ZrS", "space_group": "P4/nmm", "lattice_lengths_A": [3.592, 3.592, 5.526], "face": "(001)", "cells_in_the_ending": 1, "outer_planes_before_relaxing": "S, Zr at 0.6 Å, Zr at 2.7 Å", "on_the_relaxed_bare_face": "each element's outermost atom lies at a depth of 0.0 Å for S and 0.7 Å for Zr", "bare_work_function_eV": 3.37}, "film": {"formula": "Ni2B", "space_group": "I4/mcm", "lattice_lengths_A": [4.922, 4.922, 4.195], "face": "(211)", "cells_in_the_ending": 1, "outer_planes_before_relaxing": "NiB, Ni₂ at 0.5 Å, NiB at 0.9 Å, NiB at 2.0 Å", "on_the_relaxed_bare_face": "each element's outermost atom lies at a depth of 0.0 Å for B and 0.1 Å for Ni", "note": "The lattice lengths are the unstrained crystal's, and the bare levels the strained film's.", "bare_work_function_eV": 5.3}, "fit": "2 cells of Ni₂B(211) on 4 of ZrS(001), with [11-3] along [100], in 51.6 Å² and 120 atoms; the film is strained by +0.2% and −1.2% in the plane and +0.6% along its normal", "values": {"work_of_separation_J_per_m2": 1.92, "shortest_distance_across_A": 2.18, "contact_potential_eV": 1.93}, "standard_errors": {}, "definitions": {"work_of_separation_J_per_m2": "The energy to part the interface into two relaxed slabs, with the film still strained.", "shortest_distance_across_A": "The shortest distance between an atom of the substrate and one of the film.", "contact_potential_eV": "The film's work function less the substrate's, on the bare faces that join."}, "search": ["the learned potential PET-MAD, with D3's dispersion, relaxed 32 placings, and has a work of separation of 1.90 J/m² for this one", "ZrS ends, before relaxing and in one cell of its face, in S, Zr at 0.6 Å, Zr at 2.7 Å", "Ni₂B ends, before relaxing and in one cell of its face, in NiB, Ni₂ at 0.5 Å, NiB at 0.9 Å, NiB at 2.0 Å"], "other_endings": [], "bonding": "shortest distance across 2.18 Å (Ni–S, the film's atom first); contacts within 1.17 times their covalent radii and 0.7 Å of both atoms' shortest: Ni–S 11.6 per nm² at 2.18–2.66 Å, B–Zr 7.8 per nm² at 2.55–2.70 Å, Ni–Zr 11.6 per nm² at 2.63–2.97 Å", "structure": {"cell_A": [[-7.184, 0.0, 0.0], [-3.592, -7.184, 0.0], [0.0, 0.0, 40.32]], "symbols": "S Zr Zr S S Zr Zr S S Zr Zr S S Zr Zr S S Zr Zr S S Zr Zr S S Zr Zr S S Zr Zr S S Zr Zr S S Zr Zr S S Zr Zr S S Zr Zr S B Ni Ni Ni Ni B B Ni Ni Ni Ni B B Ni Ni Ni Ni B B Ni Ni Ni Ni B B Ni Ni Ni Ni B B Ni Ni Ni Ni B B Ni Ni Ni Ni B B Ni Ni Ni Ni B B Ni Ni Ni Ni B B Ni Ni Ni Ni B B Ni Ni Ni Ni B B Ni Ni Ni Ni B", "substrate_atoms": 48, "positions_from_the_learned_potential_A": [[-5.39, -3.6, 6.79], [-7.19, -1.81, 7.51], [-5.39, -3.6, 9.46], [-7.18, -1.81, 10.17], [-5.39, -3.59, 12.49], [-7.18, -1.8, 13.11], [-5.39, -3.59, 15.17], [-7.18, -1.8, 15.8], [-5.39, -3.58, 18.4], [-7.18, -1.66, 18.44], [-5.5, -3.68, 21.24], [-7.15, -1.78, 20.96], [-1.8, -3.6, 6.79], [-3.6, -1.81, 7.51], [-8.98, -3.6, 9.46], [-3.59, -1.81, 10.17], [-1.8, -3.59, 12.49], [-3.59, -1.8, 13.11], [-1.8, -3.59, 15.17], [-3.59, -1.8, 15.8], [-8.98, -3.59, 18.41], [-3.59, -1.71, 18.68], [-8.85, -3.69, 21.19], [-3.66, -1.81, 21.27], [-1.8, -0.01, 6.79], [-7.19, -5.4, 7.51], [-1.8, -0.01, 9.46], [-7.18, -5.4, 10.17], [-1.8, 0.0, 12.49], [-7.18, -5.39, 13.11], [-1.8, 0.0, 15.17], [-7.18, -5.39, 15.8], [-5.44, -7.17, 18.02], [-7.17, -5.45, 18.75], [-1.78, -0.04, 20.75], [-7.17, -5.58, 21.35], [-5.39, -0.01, 6.79], [-3.6, -5.4, 7.51], [-5.39, -0.01, 9.46], [-3.59, -5.4, 10.17], [-5.39, 0.0, 12.49], [-3.59, -5.39, 13.11], [-5.39, 0.0, 15.17], [-3.59, -5.39, 15.8], [-8.92, -7.16, 18.01], [-3.61, -5.5, 18.51], [-9.01, -7.14, 20.7], [-3.6, -5.39, 21.07], [-5.72, -1.05, 33.53], [-2.22, -0.65, 33.42], [-3.33, -6.59, 33.29], [-8.09, -6.64, 33.24], [-7.43, -1.92, 32.92], [-9.39, -5.0, 32.94], [-2.0, -1.68, 31.76], [-5.64, -1.12, 31.52], [-6.8, -7.18, 31.27], [-0.81, -0.0, 31.27], [-9.17, -6.05, 30.94], [-7.41, -1.95, 30.81], [-5.52, -2.24, 29.79], [-1.95, -1.68, 29.65], [-6.72, -0.57, 29.32], [-4.34, -0.57, 29.3], [-7.3, -3.04, 28.99], [-9.1, -6.1, 28.83], [-7.27, -6.37, 27.86], [-5.47, -2.23, 27.7], [-8.45, -4.72, 27.37], [-0.65, -1.13, 27.35], [-5.43, -0.01, 27.0], [-7.25, -3.04, 26.89], [-3.55, -6.92, 25.86], [-7.19, -6.4, 25.73], [-6.58, -1.7, 25.37], [-9.55, -5.28, 25.36], [-1.73, -0.57, 25.19], [-5.33, -0.05, 24.84], [-3.46, -0.28, 24.01], [-3.51, -6.95, 23.78], [-8.33, -5.85, 23.33], [-7.59, -2.14, 23.14], [-5.1, -1.12, 23.13], [-1.7, -0.54, 23.27], [-3.92, -4.64, 33.53], [-7.6, -4.24, 33.42], [-5.13, -3.0, 33.29], [-2.7, -3.05, 33.24], [-5.64, -5.52, 32.92], [-4.0, -1.41, 32.94], [-7.39, -5.27, 31.76], [-3.85, -4.71, 31.52], [-8.6, -3.59, 31.27], [-6.2, -3.59, 31.27], [-3.78, -2.46, 30.94], [-5.61, -5.54, 30.81], [-3.73, -5.83, 29.79], [-7.34, -5.27, 29.65], [-4.93, -4.16, 29.32], [-2.54, -4.16, 29.3], [-5.51, -6.63, 28.99], [-3.71, -2.5, 28.83], [-1.88, -2.78, 27.86], [-3.67, -5.84, 27.69], [-3.05, -1.12, 27.38], [-6.06, -4.72, 27.36], [-3.64, -3.6, 27.03], [-5.45, -6.63, 26.91], [-5.41, -3.34, 25.94], [-1.82, -2.81, 25.71], [-4.77, -5.28, 25.4], [-4.16, -1.72, 25.4], [-7.17, -4.18, 25.18], [-3.56, -3.63, 24.9], [-8.8, -3.84, 23.84], [-5.34, -3.37, 23.87], [-2.86, -2.23, 23.37], [-5.87, -5.82, 23.29], [-3.41, -4.64, 23.14], [-7.11, -4.11, 23.22]], "relaxed_positions_A": [[-5.39, -3.6, 6.79], [-7.19, -1.81, 7.51], [-5.39, -3.6, 9.46], [-7.18, -1.81, 10.17], [-5.39, -3.59, 12.49], [-7.18, -1.8, 13.11], [-5.39, -3.59, 15.17], [-7.18, -1.8, 15.8], [-5.39, -3.54, 18.18], [-7.29, -1.67, 18.47], [-5.56, -3.67, 21.25], [-7.14, -1.76, 21.0], [-1.8, -3.6, 6.79], [-3.6, -1.81, 7.51], [-8.98, -3.6, 9.46], [-3.59, -1.81, 10.17], [-1.8, -3.59, 12.49], [-3.59, -1.8, 13.11], [-1.8, -3.59, 15.17], [-3.59, -1.8, 15.8], [-8.97, -3.64, 18.31], [-3.49, -1.73, 18.6], [-8.8, -3.71, 21.14], [-3.65, -1.85, 21.15], [-1.8, -0.01, 6.79], [-7.19, -5.4, 7.51], [-1.8, -0.01, 9.46], [-7.18, -5.4, 10.17], [-1.8, 0.0, 12.49], [-7.18, -5.39, 13.11], [-1.8, 0.0, 15.17], [-7.18, -5.39, 15.8], [-5.45, -7.13, 18.02], [-7.14, -5.41, 18.73], [-1.77, -0.03, 20.75], [-7.16, -5.62, 21.4], [-5.39, -0.01, 6.79], [-3.6, -5.4, 7.51], [-5.39, -0.01, 9.46], [-3.59, -5.4, 10.17], [-5.39, 0.0, 12.49], [-3.59, -5.39, 13.11], [-5.39, 0.0, 15.17], [-3.59, -5.39, 15.8], [-8.94, -7.17, 18.08], [-3.64, -5.49, 18.53], [-9.0, -7.13, 20.72], [-3.6, -5.35, 21.09], [-5.71, -1.04, 33.55], [-2.21, -0.64, 33.44], [-3.32, -6.59, 33.32], [-8.08, -6.63, 33.26], [-7.43, -1.91, 32.94], [-9.38, -4.99, 32.97], [-1.99, -1.67, 31.78], [-5.64, -1.11, 31.55], [-6.8, -7.17, 31.3], [-0.81, 0.01, 31.29], [-9.16, -6.05, 30.97], [-7.4, -1.94, 30.84], [-5.52, -2.23, 29.81], [-1.94, -1.67, 29.67], [-6.72, -0.56, 29.34], [-4.33, -0.56, 29.33], [-7.3, -3.03, 29.01], [-9.09, -6.09, 28.85], [-7.26, -6.36, 27.88], [-5.47, -2.23, 27.7], [-8.45, -4.71, 27.38], [-0.66, -1.13, 27.37], [-5.42, 0.0, 27.03], [-7.24, -3.04, 26.9], [-3.56, -6.91, 25.89], [-7.19, -6.39, 25.74], [-6.59, -1.69, 25.39], [-9.55, -5.26, 25.36], [-1.74, -0.57, 25.2], [-5.35, -0.03, 24.9], [-3.47, -0.28, 24.0], [-3.53, -6.94, 23.81], [-8.34, -5.84, 23.34], [-7.63, -2.13, 23.18], [-5.16, -1.08, 23.19], [-1.72, -0.54, 23.27], [-3.92, -4.63, 33.55], [-7.6, -4.23, 33.44], [-5.12, -2.99, 33.32], [-2.69, -3.04, 33.26], [-5.63, -5.51, 32.94], [-3.99, -1.4, 32.97], [-7.38, -5.26, 31.78], [-3.84, -4.7, 31.55], [-8.6, -3.58, 31.3], [-6.19, -3.58, 31.29], [-3.78, -2.45, 30.97], [-5.61, -5.54, 30.84], [-3.72, -5.82, 29.81], [-7.33, -5.26, 29.67], [-4.92, -4.15, 29.34], [-2.53, -4.15, 29.33], [-5.5, -6.62, 29.01], [-3.7, -2.49, 28.85], [-1.87, -2.77, 27.88], [-3.66, -5.83, 27.71], [-3.05, -1.12, 27.4], [-6.06, -4.72, 27.38], [-3.63, -3.6, 27.05], [-5.44, -6.62, 26.92], [-5.39, -3.33, 25.94], [-1.82, -2.8, 25.71], [-4.78, -5.27, 25.41], [-4.15, -1.7, 25.41], [-7.17, -4.17, 25.18], [-3.57, -3.61, 24.91], [-8.83, -3.83, 23.84], [-5.35, -3.36, 23.86], [-2.92, -2.2, 23.32], [-5.9, -5.83, 23.32], [-3.42, -4.64, 23.15], [-7.12, -4.08, 23.23]], "largest_force_eV_per_A": 0.076}, "run_times": ["structure search with the learned potential PET-MAD and D3 (120 atoms): 173 s on 16 vCPUs (AMD EPYC).", "r²SCAN+rVV10 relaxation of a slab in our DFT code, 3 runs (48 to 120 atoms): 51 to 349 s each on 16 vCPUs (AMD EPYC, Intel Xeon).", "r²SCAN+rVV10 single point of a slab in our DFT code, 3 runs (48 to 120 atoms): 23 to 581 s each on 16 vCPUs (AMD EPYC, Intel Xeon)."]}